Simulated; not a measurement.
{"film": "silicon-rich hydrogenated amorphous silicon nitride (SiN:H) with 13% H", "guest": "W", "method": "Plane-wave PAW DFT in our DFT code, at Γ, in fixed periodic cells with one added atom of the guest. Many starts were proposed by a learned potential, and r²SCAN found every structure here, with a cutoff of 330 eV, coarse grids and a held total spin. Energies are single points at those structures, with a free spin and the program's search for lower electronic states, in r²SCAN, r²SCAN+rVV10 and PBEsol at 570 eV, and in HSE06 and DD-PBE0 at 510 eV. (The cutoffs are smooth, and the program's warnings quote their upper ends, 10% higher.) Another method may prefer another site, spin or path than r²SCAN's. DD-PBE0 is PBE0 with 1/ε∞ of exact exchange, here 0.25. A full shell with a wide gap was tested for a magnetic state only in r²SCAN. There is no spin–orbit coupling, and no thermal or zero-point term. A cell's highest filled and lowest empty Kohn–Sham levels are given where they lie at the guest, shifted for its images, which can put them outside the gap.", "cells": "The film is modelled by 5 periodic cells, with no surface, which were chosen from 12 for a low energy and a wide gap. Each was built from chosen groups, with no dangling bond, by Wooten, Winer and Weaire's bond switching on our own rough springs, at a chosen 2.6 g/cm³, so its chemistry is assumed, and a deposited film has more defects. The learned potential PET-MAD-S 1.6 then relaxed each, with or without a brief anneal, and kept whichever of 50 or more local disturbances lowered it, and r²SCAN+rVV10 relaxed it to zero stress. This record uses 2 of them.", "check_against_measurements": "We found no measured energy of solution or charge level to check these against. Ten ions' bonds in silica, two silicate glasses and As₂Se₃ were a mean of 3.7% from those in X-ray absorption, and mostly too long, which missed our mark of 3%. The measured ions have compensating charges nearby, which these lack, and six are in a glass of another composition.", "known_errors": "Cells scatter by a median 0.14 eV, and in 10 trials another seed's first search moved the stablest energy by a mean of 0.15 eV (each about 6% of a typical one), and at worst by 0.65 eV. In cells four times as large, 9 energies at charge +1 moved by a mean of 0.02 eV (about 1%), 16 at +2 by 0.10 eV (2%), and 10 at higher charges by 0.25 eV (5%), and at worst by 0.53 eV. About a tenth of charged sites have a potential that is centred away from the guest, and can be further off. VASP's r²SCAN, at the same structures, differed from 21 energies of solution by a mean of 0.04 eV (1.5%). A search twice as hard found a site over 0.1 eV lower for 16 of 81 charges, and ended that much higher for 3. Real films have rarer and deeper sites, and other defects, than a few small cells do, and their density may differ.", "film_alone": {"atoms_in_a_cell": {"Si": 52, "N": 56, "H": 16}, "density_g_per_cm3": 2.63, "r²SCAN_permittivity_at_Γ_as_a_median_of_three_cells": {"static": 7.06, "optical": 4.07}, "gap_at_Γ_eV": {"r²SCAN": 2.62, "r²SCAN+rVV10": 2.59, "PBEsol": 2.21, "HSE06": 3.29, "DD-PBE0": 4.03}, "flaws_summed_over_these_cells": {"Si with 3 bonds": 2}}, "definitions": "An energy of solution is that of moving one atom from its own crystal (bcc W, relaxed in each semilocal method on a dense mesh), or from the vacuum, to the lowest site found in a cell. Any electrons go to or from the middle of that method's gap. A real contact sets another Fermi level, and each eV higher adds the charge × 1 eV, so a negative energy needn't mean that the metal dissolves. A charge is the whole cell's, and needn't be the guest's oxidation state. Its images are corrected by Kumagai and Oba's scheme. Charges from 0 to +4 were tried. A learned potential relaxed over 100 starts in a cell, in its voids and its bonds, and at each charge r²SCAN relaxed the lowest few and some others. The guest replaces no atom, so a slow reaction with the film could end lower. A charge has values only if r²SCAN leaves no loose electron, hole or spin in the film in at least half of the cells, though the film's own bonds may take up or give a pair of electrons. A level under 0 or over the gap lies in a band. Two of the film's atoms count as bonded up to 0.33 Å over their covalent radii's sum, unless both are Si, Ge, B or P and they share two or more N, O or C neighbours. A bond is listed as broken or made only if their distance also changes by over 0.5 Å, and a metal's contacts with metals, Si or Ge aren't listed.", "stablest_charge_at_mid-gap": {"r²SCAN": "0", "r²SCAN+rVV10": "0", "PBEsol": "0", "HSE06": "0", "DD-PBE0": "0"}, "its_mean_energy_of_solution_eV": {"from_its_crystal": {"r²SCAN": 2.67, "r²SCAN+rVV10": 2.62, "PBEsol": 2.34}, "from_the_free_atom": {"r²SCAN": -5.25, "r²SCAN+rVV10": -5.73, "PBEsol": -6.81, "HSE06": -4.91, "DD-PBE0": -4.93}}, "references'_moments_μB": {"the_free_atom": 6.0}, "mean_charge_levels_over_the_valence_edge_eV": {"r²SCAN": {"+4/+2": -0.51, "+2/+1": 0.26, "+1/0": 0.77}, "r²SCAN+rVV10": {"+4/+2": -0.5, "+2/+1": 0.25, "+1/0": 0.75}, "PBEsol": {"+4/+2": -0.65, "+2/+1": 0.29, "+1/0": 0.72}, "HSE06": {"+4/+2": -0.17, "+2/+1": 0.79, "+1/0": 1.31}, "DD-PBE0": {"+4/+2": 0.2, "+2/+1": 1.17, "+1/0": 1.67}}, "methods_agree_on": {"the_stablest_charge": true, "the_sign_from_its_crystal": true, "the_sign_from_the_free_atom": true}, "by_charge": {"0": {"mean_from_its_crystal_eV": {"r²SCAN": 2.67, "r²SCAN+rVV10": 2.62, "PBEsol": 2.34}, "mean_from_the_free_atom_eV": {"r²SCAN": -5.25, "r²SCAN+rVV10": -5.73, "PBEsol": -6.81, "HSE06": -4.91, "DD-PBE0": -4.93}, "r²SCAN_lowest_sites": {"cell 1": {"from_its_crystal_eV": 3.61, "film's_bonds_changed": {"broken": {"Si–H": 2, "N–H": 1}, "made": {"Si–H": 1}}, "neighbours_Å": "H 1.68, H 1.71, H 1.81, H 1.91, N 2.07, Si 2.36, N 2.51", "cell's_moment_μB": 0, "lowest_empty_level": {"over_the_film's_valence_edge_eV": 2.29, "share_on_the_guest": 0.29}, "atoms_within_3.6_Å_of_the_guest_xyz": "H -1.50 0.04 -0.75; H 0.47 -0.48 1.58; H -1.38 -0.30 1.13; H -1.10 1.50 0.41; N 1.21 1.19 -1.18; Si -0.23 -1.98 -1.27; N 1.27 -2.14 -0.29; Si -1.55 -2.00 0.87; H 1.00 -2.58 0.59; Si 1.43 2.78 -0.51; Si -0.85 2.86 1.17; H 0.21 -0.05 3.26; H -0.58 -2.82 1.65; N -1.67 -2.79 -0.64; N 0.82 3.04 1.12; Si 2.42 0.80 -2.46"}, "cell 2": {"from_its_crystal_eV": 1.73, "film's_bonds_changed": {"broken": {"Si–Si": 1, "Si–N": 1}}, "neighbours_Å": "H 1.85, H 1.87, N 2.18, Si 2.31, Si 2.38, Si 2.57", "cell's_moment_μB": 0, "highest_filled_level": {"over_the_film's_valence_edge_eV": 0.56, "share_on_the_guest": 0.35}, "lowest_empty_level": {"over_the_film's_valence_edge_eV": 2.43, "share_on_the_guest": 0.09}, "atoms_within_3.6_Å_of_the_guest_xyz": "H -1.03 0.28 -1.52; H -0.78 1.67 0.33; N 1.61 1.00 -1.07; Si -1.91 -0.98 -0.83; Si -0.53 -1.41 1.75; Si -0.14 1.42 1.82; Si 1.66 -1.54 0.74; Si 0.43 -2.16 -1.34; Si 2.15 2.09 0.12; Si 1.47 0.41 -2.67; N 1.30 2.32 1.72; N 0.63 -2.68 1.65; N 0.96 -1.29 -2.78; N -1.37 -2.52 -1.47"}}}, "+1": {"mean_from_its_crystal_eV": {"r²SCAN": 3.21, "r²SCAN+rVV10": 3.16, "PBEsol": 2.72}, "mean_from_the_free_atom_eV": {"r²SCAN": -4.72, "r²SCAN+rVV10": -5.19, "PBEsol": -6.43, "HSE06": -4.57, "DD-PBE0": -4.59}, "r²SCAN_lowest_sites": {"cell 1": {"from_its_crystal_eV": 3.91, "charge_correction_in_that_eV": 0.19, "film's_bonds_changed": {"broken": {"Si–Si": 1, "Si–H": 1}, "made": {"Si–N": 1, "Si–H": 1}}, "neighbours_Å": "H 1.71, H 1.95, N 2.27, Si 2.34, Si 2.44, Si 2.54, Si 2.56, N 2.61", "cell's_moment_μB": 1.0, "guest's_Hirshfeld_moment_μB": 0.25, "atoms_within_3.6_Å_of_the_guest_xyz": "H 1.29 -0.59 -0.95; H 1.68 0.62 0.77; N -0.90 2.06 0.34; Si -1.08 -1.59 -1.33; Si 0.39 0.90 -2.24; Si 1.07 -2.19 0.73; Si -2.25 -0.98 0.72; N -1.61 -0.12 2.05; Si -1.75 1.60 -1.18; Si -1.64 1.60 1.85; Si 2.13 2.01 1.33; H -0.77 2.17 -2.31; H 2.30 -1.95 1.53; N 0.04 -2.40 -2.39; N 1.54 3.18 0.19; N -0.08 -3.14 1.65"}, "cell 2": {"from_its_crystal_eV": 2.5, "charge_correction_in_that_eV": 0.23, "film's_bonds_changed": {"broken": {"Si–Si": 1, "Si–N": 1, "Si–H": 1}, "made": {"Si–H": 1}}, "neighbours_Å": "H 1.87, N 1.99, Si 2.38, Si 2.38, Si 2.57, Si 2.62", "cell's_moment_μB": 1.0, "guest's_Hirshfeld_moment_μB": 0.45, "highest_filled_level": {"over_the_film's_valence_edge_eV": -0.2, "share_on_the_guest": 0.29}, "lowest_empty_level": {"over_the_film's_valence_edge_eV": 0.59, "share_on_the_guest": 0.28}, "atoms_within_3.6_Å_of_the_guest_xyz": "H -1.07 1.46 0.44; N 1.48 0.89 -0.99; Si -0.34 1.27 1.93; Si -1.98 -1.05 -0.78; Si 1.48 -1.69 0.80; Si -0.92 -1.71 1.69; Si 0.29 -2.25 -1.31; Si 2.05 2.04 0.20; N 1.12 2.15 1.75; Si 1.35 0.30 -2.66; N 0.79 -1.37 -2.73; N 0.48 -2.74 1.69; N -1.48 -2.60 -1.36; H -1.96 -2.64 1.17"}}}, "+2": {"mean_from_its_crystal_eV": {"r²SCAN": 4.25, "r²SCAN+rVV10": 4.21, "PBEsol": 3.53}, "mean_from_the_free_atom_eV": {"r²SCAN": -3.67, "r²SCAN+rVV10": -4.15, "PBEsol": -5.61, "HSE06": -3.72, "DD-PBE0": -3.74}, "r²SCAN_lowest_sites": {"cell 1": {"from_its_crystal_eV": 4.37, "charge_correction_in_that_eV": 0.81, "film's_bonds_changed": {"broken": {"Si–Si": 1, "Si–H": 1}, "made": {"Si–N": 1, "Si–H": 1}}, "neighbours_Å": "H 1.72, H 1.97, N 2.24, Si 2.39, Si 2.47, N 2.54, Si 2.55, Si 2.62", "cell's_moment_μB": 0, "lowest_empty_level": {"over_the_film's_valence_edge_eV": 0.98, "share_on_the_guest": 0.23}, "atoms_within_3.6_Å_of_the_guest_xyz": "H 1.30 -0.52 -1.00; H 1.69 0.60 0.82; N -0.74 2.07 0.45; Si -1.04 -1.71 -1.31; Si 0.50 0.82 -2.22; Si -1.50 1.64 -1.07; N -1.48 -0.16 2.06; Si -2.20 -1.03 0.76; Si 1.13 -2.24 0.74; Si -1.54 1.57 1.94; H -0.75 2.11 -2.36; Si 2.23 1.97 1.40; H 2.31 -1.85 1.54; N 0.14 -2.46 -2.35; N 1.66 3.14 0.25; N -2.58 -1.38 -2.04; N -0.01 -3.17 1.68"}, "cell 2": {"from_its_crystal_eV": 4.13, "charge_correction_in_that_eV": 0.91, "film's_bonds_changed": {"broken": {"Si–Si": 1, "Si–N": 1, "Si–H": 1}, "made": {"N–H": 1}}, "neighbours_Å": "H 1.82, H 1.87, N 2.19, Si 2.36, Si 2.39, Si 2.52, Si 2.62", "cell's_moment_μB": 0, "lowest_empty_level": {"over_the_film's_valence_edge_eV": 0.88, "share_on_the_guest": 0.13}, "atoms_within_3.6_Å_of_the_guest_xyz": "H -1.15 0.21 -1.39; H -0.85 1.64 0.26; N 1.49 1.14 -1.13; Si -0.34 1.47 1.81; Si -0.61 -1.45 1.76; Si 1.60 -1.62 0.70; Si -2.01 -1.05 -0.75; Si 2.06 1.31 0.60; Si 0.34 -2.23 -1.34; H 1.04 2.06 -1.26; Si 1.38 0.34 -2.78; N 1.17 2.32 1.74; N 0.82 -1.32 -2.75; N 0.55 -2.68 1.64; N -1.45 -2.56 -1.36"}}}, "+4": {"mean_from_its_crystal_eV": {"r²SCAN": 7.88, "r²SCAN+rVV10": 7.8, "PBEsol": 7.04}, "mean_from_the_free_atom_eV": {"r²SCAN": -0.04, "r²SCAN+rVV10": -0.55, "PBEsol": -2.1, "HSE06": -0.1, "DD-PBE0": -0.11}, "r²SCAN_lowest_sites": {"cell 1": {"from_its_crystal_eV": 7.9, "charge_correction_in_that_eV": 2.62, "film's_bonds_changed": {"broken": {"Si–Si": 2, "Si–H": 1}, "made": {"Si–N": 1, "Si–H": 1}}, "neighbours_Å": "H 1.72, H 1.97, N 2.25, Si 2.39, Si 2.46, Si 2.53, N 2.55, Si 2.62", "cell's_moment_μB": 0, "atoms_within_3.6_Å_of_the_guest_xyz": "H 1.30 -0.53 -1.00; H 1.70 0.58 0.82; N -0.76 2.06 0.46; Si -1.03 -1.70 -1.32; Si 0.51 0.82 -2.23; Si -1.49 1.64 -1.08; Si -2.20 -1.02 0.75; N -1.50 -0.16 2.06; Si 1.13 -2.25 0.75; Si -1.56 1.57 1.94; H -0.75 2.12 -2.36; Si 2.21 1.95 1.39; H 2.30 -1.85 1.55; N 0.14 -2.46 -2.34; N 1.66 3.13 0.26; N -0.03 -3.16 1.69; N -2.59 -1.42 -2.03"}, "cell 2": {"from_its_crystal_eV": 7.86, "charge_correction_in_that_eV": 3.11, "film's_bonds_changed": {"broken": {"Si–Si": 2, "Si–N": 1, "Si–H": 1}, "made": {"Si–H": 2}}, "neighbours_Å": "H 1.80, N 1.92, Si 2.40, Si 2.41, Si 2.67, Si 2.67", "cell's_moment_μB": 0, "lowest_empty_level": {"over_the_film's_valence_edge_eV": -0.59, "share_on_the_guest": 0.27}, "atoms_within_3.6_Å_of_the_guest_xyz": "H -1.40 0.98 0.57; N 1.46 0.75 -0.99; Si -0.41 1.11 2.04; Si 1.41 -1.73 0.88; Si -1.99 -1.06 -0.86; Si 0.23 -2.29 -1.34; Si -1.03 -1.77 1.71; Si 2.02 1.97 0.22; N 0.98 2.05 1.70; Si 1.29 0.19 -2.70; N 0.37 -2.78 1.70; N 0.84 -1.52 -2.82; N -1.53 -2.64 -1.34; H -0.24 3.13 -1.50; H -2.14 -2.58 1.16"}}}}, "charges_with_no_value": {"+3": "In r²SCAN a hole lies in the film, or in a new bond between its anions, in most or all of the cells."}, "doubts": ["Some of these results are doubtful; see the notes after them."], "notes_on_the_results": {"doubts": ["No lower charge than the stablest was tried.", "At charge +2 in cell 2, the film ends 0.54 eV lower in r²SCAN once the guest is taken out again, and that gain isn't counted."]}, "run_times": ["the guest's starting places, by geometry alone, 2 runs: 15 to 48 s each on 4 vCPUs (AMD EPYC 9755, Intel Xeon).", "relaxations with a learned potential, and not DFT, 20 runs (125 atoms): 6 to 32 s each on one shared H100.", "relaxations at each charge, in r²SCAN at the searches' cutoff, in our DFT code, 2 runs (125 atoms): 236 to 298 s each on one H100.", "single points in r²SCAN, then r²SCAN+rVV10, then PBEsol, with the search for lower states, in our DFT code, 12 runs (124 to 125 atoms): 68 to 365 s each on 8 vCPUs (AMD EPYC, AMD EPYC 9755, Intel Xeon).", "single points in HSE06, then DD-PBE0, with the search for lower states, in our DFT code, 2 runs (124 atoms): 13 to 14 s each on one H200.", "relaxations at each charge, in r²SCAN at the searches' cutoff, in our DFT code, 2 runs (125 atoms): 1,131 to 1,347 s each on 4 vCPUs (AMD EPYC 9755).", "relaxations of the film with the guest taken out, in r²SCAN at the searches' cutoff, in our DFT code, 2 runs (124 atoms): 545 to 679 s each on 4 vCPUs (AMD EPYC 9755).", "single points in r²SCAN, with the search for lower states, in our DFT code, 2 runs (124 atoms): 297 to 311 s each on 8 vCPUs (AMD EPYC 9755).", "single points in HSE06, then DD-PBE0, with the search for lower states, in our DFT code, 10 runs (125 atoms): 23 to 41 s each on one H100.", "the free atom in r²SCAN, in our DFT code (1 atoms): 44 s on 8 vCPUs (AMD EPYC).", "the free atom in r²SCAN+rVV10, in our DFT code (1 atoms): 45 s on 8 vCPUs (AMD EPYC).", "the free atom in PBEsol, in our DFT code (1 atoms): 18 s on 8 vCPUs (AMD EPYC).", "the free atom in HSE06, in our DFT code (1 atoms): 46 s on 8 vCPUs (AMD EPYC).", "the free atom in DD-PBE0, in our DFT code (1 atoms): 138 s on 8 vCPUs (Intel Xeon).", "the guest's own crystal, relaxed in r²SCAN, in our DFT code (1 atoms): 10 s on 8 vCPUs (AMD EPYC).", "the guest's own crystal, relaxed in r²SCAN+rVV10, in our DFT code (1 atoms): 9 s on 8 vCPUs (AMD EPYC).", "the guest's own crystal, relaxed in PBEsol, in our DFT code (1 atoms): 8 s on 8 vCPUs (AMD EPYC)."]}